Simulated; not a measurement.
{"formula": "Hf3NbO", "space_group": "Pm-3m", "property": "relaxed structure and formation energy", "method": {"name": "r²SCAN", "program": "dft", "known_error": "On compounds other than oxides and halides in our tests, it missed measured formation enthalpies by 0.06 eV per atom and volumes by 1.6% on average. Its competing phases and elements may have used one too. Put on one zero, their energies agreed within 0.13 meV per atom in nine of ten, but about one magnetic run in fifty ended in another state."}, "notes": ["A learned potential took the relaxation's first steps, and DFT finished it. No distortion of lower symmetry was looked for, except any that an order of spins or orbitals brings, so the crystal may be unstable against one.", "The values with spin–orbit coupling rest on a further run, with no atom moved. All the others leave it out.", "The hull is built from a list of measured and predicted phases of these elements, in the same method. Most of those were relaxed by a learned potential and then loosely by DFT, which in a few left the potential's cell as it was.", "In our tests the cohesive energies of 22 transition metals missed by 0.4 eV per atom on average, and a compound carries its elements' errors in proportion.", "The states at the Fermi level are averaged over about 0.1 eV.", "The formation energy is relative to hcp Hf, bcc Nb and O₂ molecules.", "Our list of phases has no other structure of this formula, so none was compared."], "structure": {"cell": {"a": 4.442}, "sites": [["Hf", "3c", 0, 0.5, 0.5], ["Nb", "1a", 0, 0, 0], ["O", "1b", 0.5, 0.5, 0.5]], "relaxed_in": "r²SCAN", "before_relaxation": {"source": "a calculated one from the Alexandria database", "space_group": "Pm-3m", "cell": {"a": 4.453}, "sites": [["Hf", "3c", 0, 0.5, 0.5], ["Nb", "1a", 0, 0, 0], ["O", "1b", 0.5, 0.5, 0.5]]}}, "values": {"formation_energy_eV_per_atom": -1.085, "energy_above_hull_meV_per_atom": 87, "cohesive_energy_eV_per_atom": 6.76, "band_gap_eV": 0.0, "states_at_fermi_level_per_eV_per_atom": 0.48, "unenhanced_sommerfeld_coefficient_mJ_per_K2_per_mol_of_atoms": 1.14, "density_g_per_cm3": 12.21, "volume_Å3_per_atom": 17.53, "magnetic_order": "none", "formation_energy_with_spin_orbit_eV_per_atom": -1.085, "band_gap_with_spin_orbit_eV": 0.0, "states_at_fermi_level_with_spin_orbit_per_eV_per_atom": 0.48, "dimensions_of_bonding": 3, "is_polar": false, "nearest_neighbours_Å": {"Hf–O": 2.22, "Hf–Nb": 3.14}, "neighbours": {"Hf": "2 O at 2.22 Å (180° apart), 8 Hf at 3.14 Å and 4 Nb at 3.14 Å", "Nb": "12 Hf at 3.14 Å [cuboctahedron]", "O": "6 Hf at 2.22 Å [OHf₆ octahedron]"}, "lowest_mixture_of_other_formulas": [{"formula": "Hf6O", "space_group": "P-31c", "share_of_atoms": 0.636, "formation_energy_eV_per_atom": -0.865, "structure_is_by_analogy": true}, {"formula": "Nb", "share_of_atoms": 0.2}, {"formula": "HfO2", "space_group": "P2_1/c", "share_of_atoms": 0.164, "formation_energy_eV_per_atom": -3.802, "structure_is_from": "the Materials Project"}], "energy_above_that_mixture_meV_per_atom": 87}, "notes_on_the_results": {"notes": ["No lower state came from starting with parallel or opposed spins."]}, "run_times": {"relaxation_and_ground_state": ["The learned potential PET-MAD, first guess at the structure, which DFT may not use (5 atoms): 15 s on 4 vCPUs (AMD EPYC).", "r²SCAN single point, 10 runs: from 5 s (5 atoms, 500 k-points, light settings) to 73 s (10 atoms, 250 k-points, spin-polarised, light settings) on 4 vCPUs, summing to 2.5 min.", "r²SCAN relaxation (5 atoms, 500 k-points, 5 steps): 5 s on 4 vCPUs (Intel Xeon 6975P-C).", "r²SCAN single point with band energies (5 atoms, 500 k-points, bands at 118 k-points): 15 s on 4 vCPUs (Intel Xeon Platinum 8175M).", "r²SCAN single point with density of states (5 atoms, 256 k-points, 2,048-point k-mesh for the density of states): 5 s on 4 vCPUs (Intel Xeon 6975P-C).", "r²SCAN+SOC single point with density of states (5 atoms, 256 k-points, 2,048-point k-mesh for the density of states): 15 s on 4 vCPUs (Intel Xeon 6975P-C).", "Together these used 14 vCPU-minutes."]}}